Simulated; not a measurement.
{"step": "CH3CH* → CH2CH* + H*", "face": "NbSi₂(10-12)", "about": "Part of a network of reactions for the thermal atomic layer deposition of NbSi2 on itself. The slab was cut from the crystal at rev-vdW-DF2's lattice (a = 4.810, c = 6.607 Å), and is 7.6 Å thick, with its lowest 52% of atoms held and Si outermost. In rev-vdW-DF2 it had the lowest surface energy, by only 1 to 3%, of 24 endings of 6 low-index faces that aren't polar, each in its smallest cell, at chemical potentials midway between those of the film's equilibria with its two neighbouring solids. In rev-vdW-DF2's tests of this slab with Cl, CO and an adatom, a finer k-mesh than the energies' moved an energy of adsorption by up to 0.006 eV (0.5%), a wider cell (where the site was the same) by 0.01 eV (1.0%), and more held layers by 0.03 eV (2.5%), where the percentages are of those energies' mean size.", "method": "Plane-wave PAW DFT in our DFT code. rev-vdW-DF2 made the structures and vibrations, from starts that learned potentials proposed, and r²SCAN+rVV10, optB88-vdW and RPBE are single points on those structures. optB88-vdW is close kin to rev-vdW-DF2, so their agreement shows little, and RPBE has no dispersion, so it binds large fragments too weakly. A star marks what is adsorbed. Each fragment is alone in its cell on a clean face, where a film that grows is crowded and rough. Energies are electronic, with no zero-point energy unless they say so. The slab is Nb27Si60, with its lowest 45 atoms held, in a cell of 1.53 nm² by 25 Å, with a dipole correction. Its k-mesh is 2×2 shifted for structures and 3×3 shifted for energies, which are extrapolated from a Gaussian smearing of 0.2 eV. Each energy had a search for lower electronic states. rev-vdW-DF2's also tested for a magnet, and the other methods have spin only where it found one. Wavenumbers are with the slab held still, so by the reduced mass the stretch of a bond to one of its atoms is too low, by up to about half where that atom is much the lighter. Reactants and products are each at their lowest found, and apart, from runs that aren't among those timed here. Atoms count as bonded within 1.22 times the sum of their covalent radii plus 0.1 Å, and hollows of different stacking aren't told apart.", "search": "The learned potential PET-MAD began 18 scans and 40 guesses with the bonds half made, and refined the lowest, which it also tried at 24 other places. Another learned potential climbed from 32 copies of the lowest tops. DFT tried 4 of the lowest paths, and a lower one may exist. Moves between sites and conformers are taken to be faster than the step. One calculator jumped between all these structures, which is the likely cause of any warning on its trajectory's energy.", "known_errors": ["Against 15 barriers of small molecules on Ru, Rh, Ir and NiAl, derived from measurements (three are those of functionals that match molecular beams, one of them RPBE), the mean absolute error was 0.41 eV (46% of the mean size) in rev-vdW-DF2, 0.50 (55%) in r²SCAN+rVV10, 0.35 (39%) in optB88-vdW and 0.16 (18%) in RPBE. On average rev-vdW-DF2 put the 7 from the gas 0.56 eV (77%) too low, the 5 splittings on the surface 0.29 eV (31%) too low and the 3 recombinations 0.28 eV (22%) too high. In rev-vdW-DF2, 29 differences between them of over 0.2 eV (0.87 on average) were 58% off, and 86% had the right sign. So rev-vdW-DF2 missed our pass mark (0.2 eV and 25%, with differences under 50% off and 85% right in sign). RPBE met it. Trends between faces are barely tested. No measured case had a halogen, a precursor or a large ligand, or was on Mo or a silicide.", "A random 162 steps were searched again on PET-MAD alone, about three times as hard and from another seed. In rev-vdW-DF2 its top was over 0.1 eV lower (about 14% of a typical barrier) in 24, and that much higher in 11. Only 10 of the lower ones were converged saddles that lead to the products, and those were at most 0.5 eV lower.", "As a test of the program alone, VASP made r²SCAN+rVV10 single points on the same structures for 1099 steps of smaller fragments without spin. Its barriers differed from our DFT code's by a mean 0.004 eV (0.6% of their mean size), and by at most 0.03."], "outcome": "The top is a saddle that was converged on DFT's forces, with a negative curvature along its mode. DFT relaxations from its two sides gave the structures before and after it. Those could stop at 0.05 eV/Å, so either may be a shelf and no true minimum.", "top_above_the_reactants_eV": {"rev-vdW-DF2": 0.59, "r²SCAN+rVV10": 0.52, "optB88-vdW": 0.66, "RPBE": 0.63, "range": "0.14 eV, 23% of their mean size (0.14 eV without RPBE)"}, "reaction_energy_eV": {"rev-vdW-DF2": -0.06, "r²SCAN+rVV10": -0.18, "optB88-vdW": 0.01, "RPBE": 0.01, "range": "0.19 eV, of values near zero (0.19 eV without RPBE)", "signs": "too near zero to tell"}, "rates": {"about": "By transition-state theory, at kT/h over the highest in free energy of the top and the two sides, with no tunnelling, diffusion or count of equivalent paths. Where two fragments meet, a constant is per site, and is to be multiplied by both coverages. The adsorbate's atoms vibrate harmonically on a rigid slab, with imaginary modes and those under 50 cm⁻¹ raised to that, which understates the entropy of what is loosely bound.", "°C": [200, 300, 400], "forward": {"rev-vdW-DF2_zero_point_change_to_the_top_eV": -0.13, "rev-vdW-DF2_prefactor_over_the_top_at_300_°C_per_s": "3.5e+12", "log10_rate_constant_per_s": {"rev-vdW-DF2": [7.6, 8.5, 9.2], "r²SCAN+rVV10": [8.3, 9.1, 9.6], "optB88-vdW": [6.9, 7.9, 8.6], "RPBE": [7.2, 8.1, 8.8], "range": [1.4, 1.2, 1.0], "range_without_RPBE": [1.4, 1.2, 1.0]}}, "backward": {"rev-vdW-DF2_zero_point_change_to_the_top_eV": -0.01, "rev-vdW-DF2_prefactor_over_the_top_at_300_°C_per_s": "9.4e+12", "log10_rate_constant_per_s": {"rev-vdW-DF2": [6.2, 7.4, 8.2], "r²SCAN+rVV10": [5.5, 6.9, 7.8], "optB88-vdW": [6.2, 7.4, 8.3], "RPBE": [6.4, 7.6, 8.4], "range": [0.9, 0.7, 0.6], "range_without_RPBE": [0.7, 0.5, 0.5]}}}, "in_rev-vdW-DF2": {"apart": {"CH3CH*": "C to 1 Nb and 2 Si; H to 1 Nb", "CH2CH*": "C to 1 Nb and 1 Si (×2)", "H*": "H to 1 Nb and 1 Si"}, "along_the_path": {"before": {"eV_against_the_top_on_the_structures_mesh": -0.27, "parting_C3–H4_Å": 1.17, "bonded": "C to 1 Nb and 1 Si; C to 1 Nb; H to 1 Nb"}, "top": {"eV_against_the_top_on_the_structures_mesh": 0.0, "parting_C3–H4_Å": 1.59, "bonded": "C to 1 Nb and 1 Si; C to 1 Nb; H to 1 Nb and 1 Si"}, "after": {"eV_against_the_top_on_the_structures_mesh": -0.14, "parting_C3–H4_Å": 2.24, "bonded": "C to 1 Nb and 1 Si; C to 1 Nb; H to 1 Nb and 1 Si"}}, "at_the_top": {"bonds_to_the_slab_Å": {"C1–Si(s)": [1.83], "C1–Nb(s)": [2.41], "C3–Nb(s)": [2.57], "H4–Si(s)": [1.87], "H4–Nb(s)": [1.93]}, "own_bonds_Å": {"C1–H2": 1.1, "C1–C3": 1.42, "C3–H5": 1.09, "C3–H6": 1.1}, "bader_charge_e": -1.12, "bader_charges_e": {"C1": -0.92, "H2": 0.06, "C3": -0.11, "H4": -0.25, "H5": 0.06, "H6": 0.05}, "work_function_eV": {"clean": 4.98, "with_it": 4.61}, "d_band_centre_of_the_bonded_atoms_when_clean_eV": 0.64, "largest_move_of_a_slab_atom_Å": 0.23, "wavenumbers_cm-1": "810i 135 242 301 418 526 565 743 908 994 1107 1189 1254 1429 1471 2989 3016 3075", "structure_Å": "C1 0.00 0.00 1.21; H2 0.80 0.71 1.45; C3 -1.26 0.16 1.84; H4 -2.47 0.54 0.88; H5 -1.37 0.97 2.57; H6 -1.85 -0.73 2.07; Nb(s) -1.32 0.79 -0.64; Si(s) 0.29 -1.28 -0.07; Si(s) -3.70 -0.42 -0.15"}}, "run_times": ["a search for a fragment's poses with the learned potential PET-MAD (93 atoms): 201 s on 16 vCPUs (Intel Xeon).", "a search for a step's saddles with the learned potential PET-MAD (93 atoms): 1,790 s on 16 vCPUs (Intel Xeon).", "rev-vdW-DF2 search for a saddle and its ends in our DFT code, with the learned potential PET-MAD choosing the steps, 2 runs (93 atoms): 260 to 581 s each on 16 vCPUs (AMD EPYC).", "rev-vdW-DF2 relaxation of a slab in our DFT code (87 atoms): 33 s on 16 vCPUs (AMD EPYC).", "rev-vdW-DF2 single point on a slab in our DFT code, with a search for lower electronic states, 3 runs (87 to 93 atoms): 16 to 359 s each on 16 vCPUs (AMD EPYC, Intel Xeon).", "r²SCAN+rVV10 single point on a slab in our DFT code, with a search for lower electronic states, 2 runs (87 to 93 atoms): 89 to 420 s each on 16 vCPUs (AMD EPYC, Intel Xeon).", "optB88-vdW single point on a slab in our DFT code, with a search for lower electronic states, 2 runs (87 to 93 atoms): 48 to 55 s each on 16 vCPUs (AMD EPYC).", "RPBE single point on a slab in our DFT code, with a search for lower electronic states, 2 runs (87 to 93 atoms): 24 to 84 s each on 16 vCPUs (AMD EPYC).", "searches for saddles and their ends with a learned potential, and not DFT (93 atoms): 10 s on one shared H100.", "rev-vdW-DF2 force constants of an adsorbate by finite differences in our DFT code (93 atoms): 1,073 s on 16 vCPUs (Intel Xeon)."]}